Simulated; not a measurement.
{"formula": "SrMgSi", "space_group": "Pnma", "property": "point defect", "of": {"defect": "Si vacancy"}, "method": {"name": "DD-RSH-CAM supercell at one k-point, with the atoms held where r²SCAN left them after a search in PBEsol, and corrected for its size", "program": "VASP 6.6.1, with our DFT code for the band gap and the permittivities, our DFT code for the step to the valence-band top, and pydefect 0.10.1 for the correction", "known_error": "Seven anion vacancies' levels were 0.2 eV from measured ones on average. Any check of this hybrid's levels against measurement, here or in the notes, used r²SCAN's step from the supercell's highest filled level to the valence-band top. None was repeated with the hybrid's own step, which is used here. That step is calculated in our DFT code, and is taken to be the same in VASP."}, "notes": ["Charges from +4 to −2 were calculated, in a supercell of 48 atoms whose images lie 11.5 Å apart. There, at one mean-value k-point, away from Γ, VASP relaxed 14 defect structures with PBEsol, and then, with r²SCAN, the best at each charge that the defect held. A relaxation stops, often at its first step in the second functional, once it is predicted to gain under 4 meV more in the first or 8 meV in the second, and that gain is counted. One that runs out of steps may have up to 50 meV left. The size correction (after Kumagai and Oba) uses a static permittivity of 24 to 30 by axis, from our DFT code's perturbation theory with r²SCAN. That functional gives this crystal a direct gap of only 0.27 eV, so the permittivity is a rough one, from a coarse k-mesh that avoids the points of high symmetry.", "The remaining notes are on the crystal's structure and ground state.", "A real form can lie above another if it is made at high pressure or temperature. DFT can also misrank two forms, as r²SCAN puts rutile above anatase, and hcp Co above bcc."], "caution": "Some of these results are doubtful; see the notes after them.", "structure": {"cell": {"a": 7.82, "b": 4.597, "c": 8.476}, "sites": [["Sr", "4c", 0.0139, 0.25, 0.1843], ["Mg", "4c", 0.1427, 0.25, 0.5646], ["Si", "4c", 0.2824, 0.25, 0.8923]], "relaxed_in": "r²SCAN", "starting_structure": "a calculated one from the Materials Project"}, "values": {"host_band_gap_eV": 0.27, "stable_charges": [2, 1, 0], "further_charges_may_be_stable": true, "transition_levels": [{"charges": "+2/+1", "above_valence_band_eV": 0.12, "below_conduction_band_eV": 0.15}, {"charges": "+1/0", "above_valence_band_eV": null, "below_conduction_band_eV": null}]}, "ground_state": {"method": "r²SCAN", "program": "our DFT code", "energy_above_hull_meV_per_atom": 12, "magnetic_order": "none"}, "notes_on_the_results": {"notes": ["Those differ slightly, which adds to the error of any difference between the runs, and can by itself fail a check.", "VASP then ran DD-RSH-CAM on five of the defect's structures and on the perfect cell, with the atoms held. Those are the states that were stable in r²SCAN or might become so, and the hybrid hasn't tested any other charge. The valence-band top is the perfect cell's highest level, moved by DD-RSH-CAM's own step from its k-point to the true top, and the gap of 0.3 eV is DD-RSH-CAM's by our DFT code. The step from the perfect cell's highest filled level to the valence-band top is 0.35 eV, by two DD-RSH-CAM runs in our DFT code on r²SCAN's structures: the perfect supercell at its one k-point, and the crystal's own cell on a k-mesh. Having only one k-point shifts that level, usually downwards through the exact exchange, and counting the step from it cancels that error. DD-RSH-CAM's share of exact exchange falls from 100% at short range to 6% at long range, which is the inverse of the crystal's electronic permittivity, and is half way between at 0.4 Å.", "As the Fermi level rises through the gap, the defect's charge goes from +2 to +1, then 0. (+2/+1) lies 0.12 eV above the valence-band top and 0.15 eV below the conduction-band bottom. (+1/0) isn't settled: at a charge of 0, a further electron may well be held like the one before it, but this method can't show by how much. It isn't known whether the defect can turn negative.", "Counting from the valence-band top, the study from r²SCAN's energies, in HSE06's gap of 0.4 eV, has (+2/+1) at 0.19 eV; (+1/0) not settled. That puts (+2/+1) 0.16 eV below HSE06's conduction-band bottom.", "At a charge of +2, its 4 nearest Mg (at first 2.79 to 2.98 Å away) move about 0.1 Å outwards, and its 5 nearest Sr (at first 3.25 to 3.33 Å away) move about 0.05 Å outwards. At a charge of +1, with one unpaired electron and 39% of the atoms' spin on two Mg and three Sr, its 4 nearest Mg (at first 2.79 to 2.98 Å away) move about 0.1 Å outwards, and its 5 nearest Sr (at first 3.25 to 3.33 Å away) move by under 0.05 Å on average.", "That near the valence-band top, and at so high a charge, (+2/+1) may not lie in the gap at all, given the error of the correction for the cell's size.", "These further numbers aren't settled. By DD-RSH-CAM's own states, at +2, +1, 0 and −1, (+1/0) lies 0.03 eV inside the conduction band. The energy of so spread an electron depends on the cell. At its one k-point, the perfect crystal's lowest empty level lies 0.36 eV above the conduction-band bottom, and the electron gains up to 0.12 eV by exchange with itself.", "The remaining notes are on the crystal's structure and ground state.", "The crystal lies 12 meV per atom above another structure of this formula, one built by analogy with a form of BaMgSi, in space group P4/nmm.", "In r²SCAN, a gap as narrow as this crystal's is often half the real one, or less."]}, "run_times": {"this_property": ["Our DFT code, r²SCAN DFPT permittivity and Born charges with their ground state (12 atoms, 128 k-points, 686-point k-mesh for the density and further k-points of its own for the field's response): 77 s on 16 vCPUs (AMD EPYC).", "Our DFT code, RPA@r²SCAN dielectric matrix at one q-point with its ground state (12 atoms, 2 k-points, 1,271 empty bands, 150 eV screening cutoff): 40 s on 16 vCPUs (Intel Xeon).", "Our DFT code, DD-RSH-CAM single point (12 atoms, 54 k-points): 85 s on 16 vCPUs (Intel Xeon).", "Our DFT code, DD-RSH-CAM's screened stand-in single point with band energies, 3 runs (12 atoms, 54 k-points): from 1.9 min (bands at 4 k-points) to 3.7 min (bands at 8 k-points) on 16 vCPUs (Intel Xeon), summing to 8.1 min.", "Our DFT code, r²SCAN single point (12 atoms, 45 k-points): 5 s on 4 vCPUs (AMD EPYC).", "Our DFT code, HSE06 single point with band energies, 2 runs (12 atoms, 54 k-points, bands at 4 k-points): 80 to 91 s each on 16 vCPUs (Intel Xeon).", "Our DFT code, r²SCAN single point with band energies (12 atoms, 72 k-points, bands at 4 k-points): 7 s on 4 vCPUs (AMD EPYC).", "Our DFT code, r²SCAN DFPT permittivity and Born charges with their ground state (12 atoms, 45 k-points): 98 s on 16 vCPUs (Intel Xeon).", "Our DFT code, r²SCAN DFPT Γ-point phonons with their ground state (12 atoms, 45 k-points): 7.0 min on 16 vCPUs (Intel Xeon).", "pydefect, finite-size charge corrections, 18 runs: 2 to 3 s each on 4 vCPUs (AMD EPYC), summing to 44 s.", "Our DFT code, DD-RSH-CAM single point of the perfect supercell for the step to the valence-band top (48 atoms, 1 k-point): 17 s on 16 vCPUs (Intel Xeon).", "Our DFT code, DD-RSH-CAM single point with band edges for the step to the valence-band top (12 atoms, 72 k-points): 24 s on 16 vCPUs (Intel Xeon).", "Its runs, timed or not, include those on the perfect crystal, and the semilocal search for the defect's structures."]}}